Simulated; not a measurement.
{"title": "Selective deposition: Mo(CO)₆ [hexacarbonylmolybdenum] on a layer of the inhibitor IMe [1,3-dimethylimidazol-2-ylidene] on amorphous SiO₂ with 4.1 OH per nm²", "layer": {"each_molecule_binds_by": "IMe + H* → C₅H₉N₂*", "molecules_in_the_full_cell": 1, "molecules_per_nm2": 0.7, "note": "The layer is taken as given here, whether or not it would form and last at a process's temperature."}, "notation": "A star marks what is bound to the surface, and an inhibitor's group is written as its formula in square brackets.", "series": [{"series": "Selective deposition: Mo(CO)₆ [hexacarbonylmolybdenum] on a layer of IMe [1,3-dimethylimidazol-2-ylidene] on each surface", "what_changes": "the surface"}, {"series": "Selective deposition: each precursor on a layer of IMe [1,3-dimethylimidazol-2-ylidene] on amorphous SiO₂ with 4.1 OH per nm²", "what_changes": "the precursor"}, {"series": "Selective deposition: Mo(CO)₆ [hexacarbonylmolybdenum] on a layer of each inhibitor on amorphous SiO₂ with 4.1 OH per nm²", "what_changes": "the inhibitor"}], "method": {"slab": "The slab was cut from a glass that the learned potential PET-MAD-S 1.6 quenched from the melt, and that r²SCAN+rVV10 relaxed to zero stress. Its lower part is held, and the cut bonds there are capped with H or OH. That potential chose which silanols to condense, and annealed the top, and r²SCAN+rVV10 then chose among several forms. Learned potentials proposed the layer's packing. For this record DFT relaxed all but the 34 held atoms of the slab's 116 (Si₂₉C₅H₂₀N₂O₆₀), in a periodic cell of 12.05 by 12.04 Å at 91° (1.45 nm²) that is 27.5 Å high.", "dft": "Plane-wave PAW DFT, with a cutoff of 540 eV (around which the plane waves fade out), the Γ point alone, Gaussian smearing of 0.01 eV and a dipole correction. Each gas is one molecule in a box, at the same cutoff. Structures were converged on r²SCAN+rVV10's own forces, to 0.05 eV/Å, or at worst 0.1, unless a doubt says otherwise, by our optimiser, in which a learned potential only chooses the next point. Each energy is then a single point with a search for lower electronic states, magnetic ones included. The values in HSE06-D3(BJ), optB88-vdW, rev-vdW-DF2 and ωB97M-V are such single points on r²SCAN+rVV10's structures, and not those methods' own minima or saddles.", "search": "The structures were proposed by the potential PET-MAD (PET-MAD-S 1.6, learned from r²SCAN without spin), with D3(BJ) added. For binding, the whole precursor was dropped on the layer from up to 32 starts, and the lowest were briefly annealed with the layer. A reaction's own start counts as bound too, unless the potential's way in to it has a hump that would hinder it. A lower start behind such a hump is noted, or listed as a reaction if it binds by over 1.8 eV. Each search's energies count from the lowest, in DFT, of a few forms of the layer alone, among them any lower one that it had itself made. These reactions were searched, unless a note says otherwise: the sort that is fastest on the clean face and up to two others, at the roomiest places that the layer leaves, and the likeliest of a few sorts of attack on the inhibitor. For each, the precursor was lowered into the layer from up to 32 starts, held with its bonds half made, and annealed. The lowest structures were climbed to saddles, or scanned along those bonds. Where the top was low, the precursor was also drawn back out by stages, to look for a higher point on its way in. DFT then converged the best path's top and its products, but didn't follow the path between them. A saddle has a negative curvature in DFT along the reacting bonds, and may have soft unstable motions besides. Where none was reached, the top is a structure that springs held, without the springs' energy, which can lie above or below the true saddle. Where the way in has a top too, the values are for the one whose free energy at 500 K is estimated to be higher, and each rate takes whichever is higher by its own method and temperature. A second learned potential also annealed some of the best structures, and its structure is used where DFT found that clearly lower. A lower pose or path, or another reaction altogether, may exist.", "states": "All of these are r²SCAN+rVV10's, unless a key names another method. An atom's number is its place in the cell, and a bonded neighbour is any atom within about 1.3 times the sum of the covalent radii, which at a saddle can be a mere contact. Energies count from the surface before the step, with any arriving gas far away. A slab's gap and edges are those of the whole thin slab at its k-points, surface states and underside included, so they aren't the material's own. The dipole is the whole cell's, and is positive where its positive end is on top. The room above a site is the mean distance to the inhibitors' nearest heavy atom from points 1.5, 3 and 4.5 Å above it, each counted up to 6 Å. Positions are those of the precursor and the atoms that hold it, with the vacuum along +z.", "rates": "Rates are by transition-state theory, from each named method's energies on r²SCAN+rVV10's structures, with a value for each temperature. The spread is the range of the methods' logarithms. rev-vdW-DF2 and optB88-vdW are close kin, so their agreement shows little. Gases are ideal, with their translation, rigid rotation, symmetry number and spin. Calculated vibrations are r²SCAN+rVV10's harmonic ones, of the whole molecule and of the surface's light atoms that it engages. A small imaginary one counts as real, and any under 50 cm⁻¹ is raised to that. Estimated vibrations come from a rule of ours, which turns a gas's rigid motions into soft vibrations and is fitted to calculated ones, so their prefactors are only typical ones. On 919 calculated states, most of them outside that fit, it misses the free energy's thermal part by 12% on average (about 13-fold in a rate at 280 °C), and by far more with bulky ligands, so it's shifted to match a like calculated state where there is one. For a bulky precursor that is bonded or reacting on an insulator's layer, that shift instead comes from fits of ours to how tightly its structure is held, made on about 4,000 calculated states. With each face left out in turn, they miss those states' thermal part by 5% on average (about threefold in a rate at 250 °C). They're less sure in the most crowded states, and at a top that is no saddle. Every site is taken to cover 0.2 nm², to match the calculated one, to ignore its neighbours and to trap each molecule that strikes it while it's empty. Desorption follows from that by detailed balance. “At once” marks a constant over kT/h, about 10¹³ s⁻¹, where this theory fails and no spread is given. A reaction's rate is how fast an unreacted site is converted for good, if that were its only reaction. A product can fall back until its by-product leaves, or until a further step uses it up, which is assumed to take a second. Only the time that a site spends unreacted is counted, so a rate can exceed that step's. The rate includes the wait for a molecule, so it can't exceed the collisions, and methods that all reach that limit may still differ on the barrier. Tunnelling, other conformers and a weakly bound molecule's free gliding are left out, so the spread isn't the whole error. These are single steps on an ideal face, and not rates of growth."}, "known_errors": ["This method's transition states missed our check against measurements: r²SCAN+rVV10 put 18 of 19, mostly of small molecules on silicon and metals, lower against the gas than experiments do, and was off by 0.38 eV on average (76% of their mean size, or 3.7 decades in a rate at 250 °C), and rev-vdW-DF2 by 0.30 eV (59%). A second check judged r²SCAN+rVV10's mean errors by pass marks that we fixed beforehand. Its measurements are mostly of small molecules, and its desorptions mostly of weakly bound ones, near 200 K. The 55 free-energy barriers to desorption from metals were 22% off, mostly too high, which passes, but is no better than guessing one value for all (rev-vdW-DF2 was 30% off, mostly too low, and misses). Without Au and Ag r²SCAN+rVV10's error is 32%, which would miss. The 31 on bare oxides and graphite were 18% off, which passes (rev-vdW-DF2 was 29% off, and misses). The 20 prefactors of desorption were 1.5 decades off, mostly too high, which only just passes, but is no better than guessing one value for all. The 16 free-energy barriers to a first reaction on metals were 26% off, mostly too low, which misses (rev-vdW-DF2 was 26% off, mostly too low, and misses). The 14 free-energy barriers to a layer's decomposition on metals were 51% off, mostly too high, which misses, and is no better than guessing one value for all (rev-vdW-DF2 was 50% off, and misses). The worst was four times too high, in a perfect layer that left its fragments no free site, and 3 more layers gave no value. The 10 chances that a precursor reacts at a collision were 4.2 decades off, too high in 8, which misses, and is no better than guessing one value for all (rev-vdW-DF2 was 4.0 decades off, too high in 8, and misses). About half of those references are our estimates from the dose that saturates a face, whereas the calculation is for its best site. The 12 chances that H₂ or CH₄ reacts at a collision with a metal were 1.6 decades off, too high in 12, which passes (rev-vdW-DF2 was 1.0 decades off, too high in 10, and passes). The 43 full layers' densities were 27% off, which misses. On metals the outcome was right for 42 of 43 molecules that react on heating, and 18 of 27 that leave whole, which misses. Another 5 of its slowest cases hadn't ended. No rate was checked for a precursor of Mo, Ru or Hf, on a native oxide, or for any precursor on a layer.", "The layer is one packing in a small periodic cell, on an ideal slab, and a missing molecule repeats in every cell. A real layer has a range of gaps, and boundaries and dirt, and can spread aside to make room. A co-reactant can also change it, as by hydrolysing a silane's remaining ligands. So these numbers don't say whether a real film grows. No barrier in a layer has been checked against a measurement.", "Forty cases on layers were searched again, from another seed and with twice the effort. In r²SCAN+rVV10, 76 bound states moved by 0.06 eV on average (5% of the binding), and three were lower by 0.2 to 0.9 eV. 126 reactions' tops moved by 0.15 eV (13% of their mean distance from the gas's level): 12 were lower by 0.2 to 1.3 eV, and 14 higher by 0.2 to 1.0. So the fastest rate at 250 °C moved over a hundredfold on 17 of 75 faces. Both searches share their potentials and their rules for sites, and can miss the same path.", "Outside the rates, energies are electronic ones, extrapolated to no smearing, with no zero-point, thermal or entropy terms and no spin–orbit coupling. They hold for this slab and coverage, and the slab's size wasn't varied for this case.", "These are calculated steps on ideal slabs, and no forecast of whether or where a film grows, even where the methods agree. A rule that we built on such steps called 22 of 50 published cases of selective deposition rightly (44%), where always saying “no selectivity” gets 25.", "The SiO₂ slab isn't in its lowest form. The values here count from the slab as it was prepared, unless they say otherwise."], "doubts": ["This is one patch of 1.5 nm² of one glass, whose sites differ from each other and from other patches'. It has strained small rings, and hollows about 5 Å deep."], "on_the_full_layer": {"the_layer_alone": {"room_above_the_roomiest_site_Å": 6.0, "gap_eV": {"r²SCAN+rVV10": 4.65, "HSE06-D3(BJ)": 5.95}, "band_edges_from_the_vacuum_eV": {"r²SCAN+rVV10": {"highest_filled": -6.53, "lowest_empty": -1.88}, "HSE06-D3(BJ)": {"highest_filled": -7.39, "lowest_empty": -1.44}}, "dipole_e_Å": -0.08}, "binding": {"value": {"quantity": "adsorption energy of the whole precursor, which is negative where it binds", "eV": {"r²SCAN+rVV10": -0.66, "HSE06-D3(BJ)": -0.66, "optB88-vdW": -0.74, "rev-vdW-DF2": -0.52, "ωB97M-V": -0.64}, "agreement": "The slab's 5 methods with dispersion agree on the sign, and span 0.22 eV, or 33% of r²SCAN+rVV10's value."}, "held_by": "hydrogen bonding of its O to the face's H", "shortest_distances_Å": {"its O to the face's H": 2.04}, "height_of_its_Mo_above_the_undisturbed_layer's_highest_heavy_atom_Å": 2.0, "bader_charge_of_the_bound_molecule_e": -0.01}, "reactions": [{"sort": "loss of its CO to the gas", "equation": "Mo(CO)₆ → Mo(CO)₅* + CO", "outcome": "DFT converged a saddle. On the way in between the inhibitors, the potential found no hump that lay above both its own top of the reaction and a level 1.1 eV under the gas.", "doubts": ["Some of these results are doubtful; see the notes after them."], "values": [{"quantity": "energy of the saddle, from the layer and the gas apart", "eV": {"r²SCAN+rVV10": 0.47, "HSE06-D3(BJ)": 0.51, "optB88-vdW": 0.31, "rev-vdW-DF2": 0.58, "ωB97M-V": 0.54}, "agreement": "The slab's 5 methods with dispersion agree on the sign, and span 0.27 eV, or 57% of r²SCAN+rVV10's value."}, {"quantity": "barrier, from the bound precursor to the saddle", "eV": {"r²SCAN+rVV10": 1.13, "HSE06-D3(BJ)": 1.17, "optB88-vdW": 1.05, "rev-vdW-DF2": 1.1, "ωB97M-V": 1.19}, "agreement": "The slab's 5 methods with dispersion span 0.14 eV, or 12% of r²SCAN+rVV10's value."}, {"quantity": "that top less the same reaction's on the clean face, each from its own reactants apart, in its own cell and at its own best site, which needn't be the same one", "eV": {"r²SCAN+rVV10": 0.1, "HSE06-D3(BJ)": 0.26, "optB88-vdW": 0.17, "rev-vdW-DF2": 0.06, "ωB97M-V": 0.33}, "agreement": "The slab's 5 methods with dispersion agree on the sign, and span 0.27 eV, or 270% of r²SCAN+rVV10's value."}, {"quantity": "reaction energy with all the products on the surface, from the layer and the gas apart", "eV": {"r²SCAN+rVV10": -0.25, "HSE06-D3(BJ)": -0.33, "optB88-vdW": -0.45, "rev-vdW-DF2": -0.13, "ωB97M-V": -0.33}, "agreement": "The slab's 5 methods with dispersion agree on the sign, and span 0.32 eV, or 128% of r²SCAN+rVV10's value."}, {"quantity": "reaction energy with its last product in the gas, from the layer and the gas apart", "eV": {"r²SCAN+rVV10": -0.04, "HSE06-D3(BJ)": -0.1, "optB88-vdW": -0.17, "rev-vdW-DF2": 0.07, "ωB97M-V": -0.12}, "agreement": "The slab's 5 methods with dispersion disagree on the sign, and span 0.24 eV, about a value near zero."}], "states": [{"state": "the reaction's top", "energy_eV": 0.47, "lengths_Å": {"Mo117–O98": 2.64, "Mo117–C118": 2.64}, "height_of_its_Mo_above_the_undisturbed_layer's_highest_heavy_atom_Å": 1.2, "bonded_neighbours_Å": {"O98": "Si74 1.57", "Mo117": "C128 1.94, C120 2.04, C126 2.04, C124 2.05, C122 2.05, C118 2.64", "C118": "O119 1.14, Mo117 2.64"}, "bader_charges_e": {"O98": -1.56, "Mo117": 1.5, "C118": 1.11}, "gap_eV": {"r²SCAN+rVV10": 2.45, "HSE06-D3(BJ)": 3.15}, "dipole_e_Å": -0.95}, {"state": "the products on the surface", "energy_eV": -0.25, "lengths_Å": {"Mo117–O98": 2.25, "Mo117–C118": 6.21}, "height_of_its_Mo_above_the_undisturbed_layer's_highest_heavy_atom_Å": 0.8, "bonded_neighbours_Å": {"O98": "Si74 1.57, Mo117 2.25", "Mo117": "C128 1.97, C120 2.01, C122 2.04, C126 2.05, C124 2.06, O98 2.25", "C118": "O119 1.12"}, "bader_charges_e": {"O98": -1.55, "Mo117": 1.51, "C118": 1.2}, "gap_eV": {"r²SCAN+rVV10": 2.67, "HSE06-D3(BJ)": 3.4}, "dipole_e_Å": -1.1}, {"state": "the surface without what leaves", "energy_eV": -0.04, "lengths_Å": {"Mo117–O98": 2.25}, "height_of_its_Mo_above_the_undisturbed_layer's_highest_heavy_atom_Å": 0.8, "bonded_neighbours_Å": {"O98": "Si74 1.57, Mo117 2.25", "Mo117": "C128 1.97, C120 2.01, C122 2.04, C126 2.05, C124 2.06, O98 2.25"}, "bader_charges_e": {"O98": -1.55, "Mo117": 1.51}, "gap_eV": {"r²SCAN+rVV10": 2.66, "HSE06-D3(BJ)": 3.39}, "dipole_e_Å": -1.09}], "positions_Å": {"the reaction's top": "Si74 7.38 1.94 14.88; O98 7.27 2.96 16.06; Mo117 6.93 2.76 18.67; C118 5.84 4.87 17.54; O119 5.18 5.77 17.78; C120 8.92 2.60 18.22; O121 10.03 2.45 17.95; C122 6.69 0.83 18.02; O123 6.59 -0.29 17.83; C124 7.32 4.45 19.77; O125 7.56 5.28 20.52; C126 4.93 2.76 19.08; O127 3.81 2.69 19.33; C128 7.21 1.92 20.40; O129 7.38 1.43 21.42"}, "notes_on_the_results": {"doubts": ["Its saddle wasn't followed down to the reactants and the products."]}}, {"sort": "an attack at a lone pair of the inhibitor's N", "equation": "[C₅H₉N₂]* + Mo(CO)₆ → [C₅H₉N₂]Mo(CO)₅* + CO", "outcome": "Its products didn't keep their bonds as DFT relaxed them."}], "rates": {"celsius": [150, 250, 350], "gas_pressure_Pa": 10, "log10_collisions_with_a_site_per_second": [4.2, 4.2, 4.1], "the_whole_molecule": {"vibrations": "estimated", "entropy_of_adsorption_J_per_mol_K_at_250_C_and_1_bar": -162, "desorption": {"log10_prefactor_per_second_at_250_C": 16.4, "arrhenius_activation_energy_eV_at_250_C": {"r²SCAN+rVV10": 0.54, "rev-vdW-DF2": 0.41, "optB88-vdW": 0.62, "HSE06-D3(BJ)": 0.55, "ωB97M-V": 0.53}, "log10_rate_constant_per_second": {"r²SCAN+rVV10": [9.9, 11.2, 12.0], "rev-vdW-DF2": [11.5, 12.5, 13.1], "optB88-vdW": [9.0, 10.4, 11.4], "HSE06-D3(BJ)": [9.8, 11.1, 12.0], "ωB97M-V": [10.1, 11.3, 12.1], "spread": [2.5, 2.1, 1.7]}}, "log10_share_of_sites_taken_if_it_did_not_react": {"r²SCAN+rVV10": [-5.7, -7.0, -7.9], "rev-vdW-DF2": [-7.3, -8.3, -9.0], "optB88-vdW": [-4.8, -6.3, -7.2], "HSE06-D3(BJ)": [-5.6, -7.0, -7.8], "ωB97M-V": [-5.9, -7.2, -8.0], "spread": [2.5, 2.0, 1.8]}}, "reactions": [{"equation": "Mo(CO)₆ → Mo(CO)₅* + CO", "vibrations": "calculated and estimated", "over_its_transition_state_from_the_bound_molecule": {"log10_prefactor_per_second_at_250_C": 12.4, "arrhenius_activation_energy_eV_at_250_C": {"r²SCAN+rVV10": 1.1, "rev-vdW-DF2": 1.07, "optB88-vdW": 1.02, "HSE06-D3(BJ)": 1.14, "ωB97M-V": 1.16}, "log10_rate_constant_per_second": {"r²SCAN+rVV10": [-0.7, 1.8, 3.5], "rev-vdW-DF2": [-0.4, 2.1, 3.7], "optB88-vdW": [0.3, 2.6, 4.2], "HSE06-D3(BJ)": [-1.2, 1.4, 3.2], "ωB97M-V": [-1.4, 1.3, 3.1], "spread": [1.7, 1.3, 1.1]}}, "log10_reverse_rate_constant_per_second": {"r²SCAN+rVV10": [3.7, 5.3, 6.4], "rev-vdW-DF2": [3.9, 5.4, 6.5], "optB88-vdW": [3.3, 5.0, 6.1], "HSE06-D3(BJ)": [2.3, 4.2, 5.4], "ωB97M-V": [1.9, 3.8, 5.1], "spread": [2.0, 1.6, 1.4]}, "desorption_of_its_by_product": {"log10_rate_constant_per_second": {"r²SCAN+rVV10": ["at once", "at once", "at once"], "rev-vdW-DF2": ["at once", "at once", "at once"], "optB88-vdW": [12.3, 12.7, 13.0], "HSE06-D3(BJ)": [12.8, "at once", "at once"], "ωB97M-V": ["at once", "at once", "at once"]}}, "log10_chance_that_a_colliding_molecule_reacts_before_it_leaves": {"r²SCAN+rVV10": [-10.6, -9.4, -8.5], "rev-vdW-DF2": [-11.9, -10.4, -9.4], "optB88-vdW": [-8.7, -7.8, -7.2], "HSE06-D3(BJ)": [-11.0, -9.7, -8.8], "ωB97M-V": [-11.4, -10.0, -9.1], "spread": [3.2, 2.6, 2.2]}, "log10_rate_per_site_per_second": {"r²SCAN+rVV10": [-6.4, -5.2, -4.4], "rev-vdW-DF2": [-7.7, -6.3, -5.2], "optB88-vdW": [-4.5, -3.7, -3.1], "HSE06-D3(BJ)": [-6.8, -5.6, -4.7], "ωB97M-V": [-7.2, -5.9, -4.9], "spread": [3.2, 2.6, 2.1]}}]}}, "run_times": ["annealing of the layer with the learned potential PET-MAD and D3(BJ) (116 atoms): 482 s on 16 vCPUs (Intel Xeon).", "search for the precursor's poses on the layer with the learned potential PET-MAD and D3(BJ) (129 atoms): 811 s on 16 vCPUs (Intel Xeon).", "search for the precursor's reaction in the layer with the learned potential PET-MAD and D3(BJ), 2 runs (129 atoms): 1,661 to 1,901 s each on 16 vCPUs (AMD EPYC, Intel Xeon).", "r²SCAN+rVV10 relaxation of a molecule in the DFT code, with the learned potential PET-MAD choosing the steps, 2 runs (2 to 13 atoms): 14 to 85 s each on 8 vCPUs (AMD EPYC).", "r²SCAN+rVV10 single point of a molecule in the DFT code, with a search for lower electronic states, 2 runs (2 to 13 atoms): 18 to 46 s each on 8 vCPUs (AMD EPYC).", "r²SCAN+rVV10 relaxation, with the learned potential PET-MAD choosing the steps, 10 runs (116 to 129 atoms): 20 to 586 s each on 16 vCPUs (AMD EPYC, Intel Xeon).", "anneals by molecular dynamics, and relaxations with a learned potential, and not DFT, 3 runs (129 atoms): 57 to 201 s each on one shared H100.", "r²SCAN+rVV10 single point, with a search for lower electronic states, 7 runs (116 to 129 atoms): 53 to 284 s each on 16 vCPUs (AMD EPYC, Intel Xeon).", "r²SCAN+rVV10 search for a saddle in the DFT code, with the learned potential PET-MAD choosing the steps, 3 runs (129 atoms): 304 to 481 s each on 16 vCPUs (AMD EPYC).", "rev-vdW-DF2 single point, with a search for lower electronic states (116 atoms): 62 s on 16 vCPUs (Intel Xeon).", "optB88-vdW single point, with a search for lower electronic states (116 atoms): 41 s on 16 vCPUs (AMD EPYC).", "HSE06-D3(BJ) single point, with a search for lower electronic states (116 atoms): 191 s on 16 vCPUs (AMD EPYC).", "ωB97M-V single point, with a search for lower electronic states (116 atoms): 663 s on 16 vCPUs (Intel Xeon).", "rev-vdW-DF2 single point of a molecule in the DFT code, with a search for lower electronic states, 2 runs (2 to 13 atoms): 12 to 25 s each on 8 vCPUs (AMD EPYC).", "optB88-vdW single point of a molecule in the DFT code, with a search for lower electronic states, 2 runs (2 to 13 atoms): 10 to 25 s each on 8 vCPUs (AMD EPYC).", "HSE06-D3(BJ) single point of a molecule in the DFT code, with a search for lower electronic states (13 atoms): 9 s on one H200.", "ωB97M-V single point of a molecule in the DFT code, with a search for lower electronic states (13 atoms): 17 s on one H200.", "HSE06-D3(BJ) single point of a molecule in the DFT code, with a search for lower electronic states (2 atoms): 11 s on 8 vCPUs (AMD EPYC).", "ωB97M-V single point of a molecule in the DFT code, with a search for lower electronic states (2 atoms): 28 s on 8 vCPUs (AMD EPYC).", "rev-vdW-DF2 single points on 6 structures in the DFT code, with a search for lower electronic states (129 atoms): 271 s on 16 vCPUs (AMD EPYC).", "optB88-vdW single points on 6 structures in the DFT code, with a search for lower electronic states (129 atoms): 261 s on 16 vCPUs (AMD EPYC).", "HSE06-D3(BJ) single points on 6 structures in the DFT code, with a search for lower electronic states (129 atoms): 2,625 s on 16 vCPUs (Intel Xeon).", "ωB97M-V single points on 6 structures in the DFT code, with a search for lower electronic states (129 atoms): 4,011 s on 16 vCPUs (AMD EPYC).", "r²SCAN+rVV10 force constants by finite differences in the DFT code, 3 runs (116 to 129 atoms): 377 to 1,557 s each on 16 vCPUs (AMD EPYC, Intel Xeon).", "r²SCAN+rVV10 force constants by finite differences in the DFT code (13 atoms): 432 s on 8 vCPUs (AMD EPYC)."]}